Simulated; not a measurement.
{"formula": "K2CuCl3", "space_group": "Pnma", "property": "Seebeck coefficient against doping and temperature", "of": {"carriers": "holes"}, "method": {"name": "Boltzmann equation at a constant relaxation time, on r²SCAN's bands with spin–orbit coupling and without rVV10", "program": "The DFT code and BoltzTraP2 26.3.1", "known_error": "In our only tests with gaps over 1 eV in r²SCAN, on three oxides and TiCoSb, whose gaps reach 2.2 eV, it fell short of all 14 measured coefficients, typically by a third. Our checks add no k-points between the lines that a note describes, so a value can occasionally be off by several times what they show, above all where many bands cross near an edge, as in a supercell."}, "notes": ["Each mass is that of one parabolic band with as many holes and the same conductivity or Seebeck coefficient.", "While one sign of carrier conducts, the coefficient depends on how the relaxation time changes with energy, and not on its length. The second set of values has scattering in proportion to the density of states, which in doped crystals missed measurements by more, nearly always falling short, and sometimes had the wrong sign.", "Doping only moves the Fermi level in the static crystal's bands, which is crude at 10²¹ per cm³. Phonon drag and polarons are left out, and whether the crystal can be so doped or so heated isn't calculated.", "The remaining notes are on the crystal's structure and ground state.", "r²SCAN+rVV10 puts Cu's and Ag's filled d levels too high, so such a compound's gap is typically 1 to 2 eV too narrow, and can close."], "caution": "Some of these results are doubtful; see the notes after them.", "structure": {"cell": {"a": 11.866, "b": 4.058, "c": 12.431}, "sites": [["K", "4c", 0.0133, 0.25, 0.1746], ["K", "4c", 0.174, 0.25, 0.5189], ["Cu", "4c", 0.2546, 0.25, 0.8014], ["Cl", "4c", 0.1346, 0.25, 0.9484], ["Cl", "4c", 0.2769, 0.25, 0.2107], ["Cl", "4c", 0.4405, 0.25, 0.8604]], "relaxed_in": "r²SCAN+rVV10", "starting_structure": "a calculated one from the Materials Project"}, "values": {"net_doping_per_cm3": [1e+18, 1e+19, 1e+20, 1e+21], "seebeck_coefficient_microvolt_per_K": {"300 K": [755, 557, 358, 155], "600 K": [813, 614, 416, 219], "900 K": [853, 654, 456, 259]}, "seebeck_coefficient_with_scattering_by_density_of_states_microvolt_per_K": {"300 K": [762, 564, 364, 155], "600 K": [791, 593, 394, 191], "900 K": [827, 629, 430, 232]}, "seebeck_coefficient_by_axis_microvolt_per_K": {"a": {"300 K": [684, 486, 288, 105], "600 K": [818, 620, 423, 243], "900 K": [886, 688, 490, 297]}, "b": {"300 K": [756, 557, 358, 155], "600 K": [813, 614, 416, 219], "900 K": [853, 654, 456, 259]}, "c": {"300 K": [730, 532, 334, 144], "600 K": [814, 616, 418, 225], "900 K": [null, null, null, null]}}, "conductivity_over_relaxation_time_1e18_per_ohm_m_s": {"300 K": [0.0051, 0.051, 0.5, 4.7], "600 K": [0.0038, 0.038, 0.38, 3.6], "900 K": [0.003, 0.029, 0.29, 2.8]}, "conductivity_over_relaxation_time_by_axis_1e18_per_ohm_m_s": {"a": {"300 K": [0.0001, 0.00099, 0.0094, 0.059], "600 K": [5.8e-05, 0.00057, 0.0057, 0.051], "900 K": [4.9e-05, 0.00049, 0.0049, 0.047]}, "b": {"300 K": [0.015, 0.15, 1.5, 14], "600 K": [0.011, 0.11, 1.1, 11], "900 K": [0.0088, 0.088, 0.87, 8.3]}, "c": {"300 K": [8e-05, 0.0008, 0.0078, 0.065], "600 K": [5.6e-05, 0.00056, 0.0056, 0.052], "900 K": [null, null, null, null]}}, "fermi_level_below_the_valence_band_top_eV": {"300 K": [-0.18, -0.12, -0.06, 0.01], "600 K": [-0.4, -0.28, -0.16, -0.03], "900 K": [-0.64, -0.46, -0.28, -0.1]}, "conductivity_mass_in_electron_masses": {"300 K": [5.6, 5.6, 5.6, 5.9], "600 K": [7.4, 7.4, 7.4, 7.9], "900 K": [9.5, 9.6, 9.6, 10]}, "seebeck_mass_in_electron_masses": {"300 K": [7.6, 7.6, 7.5, 6.4], "600 K": [5.9, 5.9, 5.9, 5.6], "900 K": [5.4, 5.4, 5.4, 5.3]}, "highest_power_factor_over_relaxation_time_1e10_W_per_m_K2_s": {"300 K": 12, "600 K": 17, "900 K": 19}, "doping_at_that_power_factor_per_cm3": {"300 K": 7e+20, "600 K": 1e+21, "900 K": 1e+21}, "seebeck_coefficient_at_that_power_factor_microvolt_per_K": {"300 K": 186, "600 K": 219, "900 K": 259}, "gap_of_these_bands_eV": 2.63}, "ground_state": {"method": "r²SCAN+rVV10", "program": "dft", "energy_above_hull_meV_per_atom": 0, "magnetic_order": "none"}, "notes_on_the_results": {"notes": ["The holes are so heavy that they may hop rather than move in bands, which the calculation assumes.", "The bands have a gap of 2.63 eV, against a gap of 2.69 eV without spin–orbit coupling.", "The sums count the calculated bands' states within 1.2 eV of the band edges, with BoltzTraP2's limit on the Fermi function's argument (fd._FD_XMAX) set to 60. For the second set, our script finds the mean squared velocity at each energy in bins of 0.005 meV, on up to eight randomly shifted k-meshes.", "BoltzTraP2 interpolated the bands from 189 k-points that symmetry leaves distinct, and misses further points near the edges by about 1 meV. The crystal's lattice planes lie up to 12.4 Å apart, so each k-point near a band edge was put on a line of 12 across the zone, at right angles to those planes. As a check, the sums were repeated with lines of half as many, and with a Fourier series that is smoother from one line to the next, each time with other random shifts. That changes the given tables of Seebeck coefficients and conductivities by 5% or less, with a coefficient's size taken as at least 86 μV/K and at most 500. Any that it changes by over 5%, or doesn't give, is null, as is an axis's coefficient wherever its conductivity is. So is any mass or power factor that rests on one, or itself changes by over 10%, or whose best doping isn't settled.", "The values without an axis are for grains of all orientations side by side. It can conduct under 5% as well along a and along c as it does at best, so the coefficient there is of little use.", "The highest power factor is sought among the dopings of 10¹⁷ to 10²¹ per cm³ that give the coefficient the carriers' own sign, and leave the Fermi level within 0.5 eV of the gap. At 600 and 900 K it is still rising at one of those limits."]}, "run_times": {"this_property": ["r²SCAN single point (24 atoms, 20 k-points): 18 s on 4 vCPUs (AMD EPYC).", "r²SCAN single point (24 atoms, 84 k-points): 14 s on 16 vCPUs (AMD EPYC).", "r²SCAN single point with band energies, 2 runs (24 atoms, 20 k-points): 12 s (bands at 12 k-points) and 18 s (bands at 55 k-points) on 16 vCPUs (AMD EPYC).", "r²SCAN+SOC single point with band energies, 3 runs (24 atoms, 20 k-points): from 44 s (bands at 24 k-points) to 94 s (bands at 53 k-points) on 16 vCPUs (Intel Xeon), summing to 3.0 min.", "r²SCAN+SOC single point with band energies (24 atoms, 20 k-points, bands at 121 k-points): 5.8 min on 16 vCPUs (Intel Xeon).", "BoltzTraP2, band interpolation and Boltzmann transport, 3 runs (24 atoms, 24 bands): from 11 s (189 irreducible k-points) to 17 s (135 irreducible k-points) on 4 vCPUs (AMD EPYC), summing to 40 s.", "Together these used 2.6 vCPU-hours."]}}